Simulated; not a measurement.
{"material": "amorphous SiO₂/largely crystalline HfO₂ with an oxide layer of 75% P and 25% Ta", "family": "dipole layers between amorphous silica and largely crystalline hafnia", "design": {"dopant": "Ta", "codopant": "P", "share": 75}, "added_cations_1e14_per_cm2": {"P": 5.44, "Ta": 1.81}, "method": "Learned potentials made this structure. NEP89 quenched the two films, and PET-MAD relaxed them, and then, with every mass set to 25 u, melted the middle of the stack at 5000 K, held it at 3200 K for 4.5 ps, cooled it to 1400 K in 9 ps and then to 100 K, and relaxed it. r²SCAN at 500 eV (PAW, Γ point, dipole correction) then relaxed it for up to 12 steps, towards 0.12 eV/Å. Atoms tagged 0 stayed where the potentials put them, and those tagged 2 moved as one body. The undoped stacks' and crystalline oxides' values were calculated beforehand in the DFT code, with the same PAW files. A threshold shift is the vacuum step of a blank, which is the same stack with a layer of HfO₂, less this stack's. In trials with P alone, no chain of bonds joined the silica to the hafnia in 3 of 16 cells. The shift of such a cell is that of two separate faces with the oxide between them, and not of a bonded gate stack.", "check_against_measurements": "This method missed its check: for six elements, differences between mean shifts were 0.32 V off, where 0.25 was allowed and predicting no change gives 0.44. That supports a large change's direction, and not its size. The other quantities are unchecked.", "limits": "There is no silicon channel, gate metal or fixed charge, and the layer was put at the interface by hand. The potentials have no explicit long-range electrostatics. PET-MAD's energies favour large dipoles more than r²SCAN's do, so it probably exaggerates differences between layers. The slab's free faces can set its gap. The melt's height is fixed by an assumed volume for each oxide, which the added thickness mostly repeats.", "note": "This is one small glass. Its step scatters from glass to glass by 0.6 to 1.2 V, depending on the layer, so only the mean of many is a prediction. A state's shares are as the DFT code divides it among the atoms, and another division would give other shares.", "zero_of_the_shifts": "The blank only adds HfO₂ to HfO₂, which should shift nothing, yet its vacuum step lies 0.26 ± 0.05 V from that of the stack with no layer, for an unknown cause. So the zero of these shifts is unsure by about that much, and those from the blank were mostly more negative than the measured ones.", "r2SCAN": {"vacuum_step_hafnia_less_silica_eV": 0.842, "slab_gap_eV": 2.261, "highest_filled_state_shares": {"O": 0.95, "Si": 0.0, "Hf": 0.04, "P": 0.0, "Ta": 0.0}, "lowest_empty_state_shares": {"O": 0.54, "Si": 0.04, "Hf": 0.01, "P": 0.4, "Ta": 0.0}, "threshold_shift_V": -1.933, "largest_force_left_eV_per_angstrom": 1.087, "dopants": {"P": {"effective_coordination_number": 3.75, "oxygen_bond_angstrom": 1.528, "share_of_its_oxygens_on_Si": 0.18, "share_of_its_oxygens_on_Hf": 0.45}, "Ta": {"effective_coordination_number": 5.29, "oxygen_bond_angstrom": 1.957, "share_of_its_oxygens_on_Si": 0.0, "share_of_its_oxygens_on_Hf": 0.67}}, "Si_O_Si_bridges": 46, "oxygens_on_one_Si": 4, "O_O_bonds": 0}, "structure_from_the_learned_potentials": {"cell_angstrom": [10.5, 10.5, 30.0], "elements": "O O O Si O O Si Si O O O O O O Si O O Si Si O O O Si O O Si Si Si Si O O O Si Si O O O O O O O O O Si O Si O O O O O O Si Si Si O Si O Si O Si O O Si O Si Si O O O O O O O Hf Hf O O O Hf O O O Hf O Hf Hf O O O O Hf O Hf O O Hf O Hf O Hf O O Hf O Hf O O O O O O Hf O O O O Hf Hf Hf O O O O O Hf O Hf O O O Hf Hf Hf O O Hf O Hf O O O O O O O P Ta P P O O O O P O P O O O O O O P O O Ta O O O O O", "tags": "0101010001001100011110011111000000101000011100110011001110000000111100112121111221111222211111112111122221221222211122112221111212112112212211211111111111111111111111111111", "positions_angstrom": [[1.491, 1.993, 8.632], [2.092, 4.127, 9.985], [9.067, 2.102, 5.126], [4.63, 8.121, 11.93], [9.126, 8.83, 7.284], [2.396, 5.723, 11.935], [10.117, 4.784, 8.008], [3.852, 3.66, 6.295], [1.049, 8.034, 7.351], [4.772, 8.364, 10.323], [8.272, 7.332, 5.284], [5.706, 0.946, 7.853], [7.315, 2.128, 9.593], [0.331, 10.102, 8.941], [5.2, 6.271, 6.91], [8.322, 10.027, 5.089], [3.523, 3.583, 7.855], [0.675, 1.017, 9.612], [1.839, 4.26, 11.576], [0.275, 4.332, 11.978], [8.476, 8.817, 11.63], [2.605, 4.09, 5.383], [10.39, 8.672, 8.287], [1.569, 0.792, 10.976], [8.904, 6.249, 11.47], [8.526, 2.216, 10.665], [7.703, 10.168, 11.189], [9.496, 4.791, 11.114], [1.323, 4.971, 5.758], [8.034, 4.657, 5.48], [4.728, 7.453, 5.904], [4.507, 6.543, 8.357], [7.152, 0.854, 8.604], [3.943, 8.838, 6.2], [2.416, 7.451, 9.838], [4.949, 4.838, 6.206], [9.967, 4.813, 9.58], [9.481, 3.463, 7.304], [6.614, 1.457, 5.408], [8.233, 0.871, 7.385], [0.058, 4.29, 5.018], [7.436, 10.078, 9.586], [2.522, 2.955, 12.278], [3.798, 7.841, 9.039], [1.112, 4.947, 7.386], [1.286, 8.006, 5.738], [9.917, 1.975, 9.911], [3.671, 2.072, 10.079], [4.82, 10.1, 5.773], [6.773, 6.34, 7.171], [8.373, 3.659, 11.365], [9.837, 7.795, 9.524], [9.26, 3.594, 5.687], [5.319, 1.043, 6.263], [2.724, 2.956, 9.064], [3.086, 8.054, 12.296], [2.901, 1.608, 11.436], [9.29, 6.03, 7.369], [9.034, 8.709, 5.659], [0.013, 8.662, 5.01], [8.076, 6.075, 6.287], [2.578, 8.879, 5.35], [1.52, 6.485, 5.261], [8.101, 0.973, 5.762], [5.095, 9.13, 13.151], [2.025, 7.217, 11.421], [9.55, 7.692, 11.103], [0.534, 7.716, 11.773], [3.565, 8.89, 7.779], [4.25, 2.17, 5.867], [3.86, 0.606, 12.28], [8.529, 0.957, 11.692], [6.865, 5.387, 24.284], [7.32, 3.939, 21.127], [4.153, 5.624, 24.383], [4.407, 9.681, 20.688], [9.455, 3.332, 19.921], [8.18, 1.168, 19.031], [5.112, 3.144, 16.346], [4.27, 1.722, 24.423], [8.177, 0.273, 24.425], [9.124, 9.24, 16.139], [7.297, 4.21, 15.819], [7.995, 8.393, 20.22], [7.442, 8.624, 18.302], [6.935, 7.315, 23.597], [1.371, 3.58, 22.814], [5.232, 7.337, 24.816], [10.451, 3.505, 24.403], [0.647, 2.76, 16.742], [0.418, 5.31, 19.571], [8.051, 10.342, 17.447], [1.118, 9.438, 14.583], [9.848, 1.102, 20.379], [8.336, 1.334, 21.934], [2.283, 3.93, 18.528], [9.528, 9.095, 24.219], [1.858, 7.012, 21.114], [2.635, 5.477, 19.931], [7.668, 6.368, 19.642], [6.781, 2.338, 19.973], [7.994, 8.073, 24.99], [8.28, 6.197, 22.452], [9.143, 5.124, 23.977], [5.66, 1.971, 22.99], [3.09, 2.221, 19.594], [2.684, 2.131, 23.341], [4.864, 5.411, 22.568], [0.263, 8.086, 18.061], [2.299, 5.037, 23.82], [2.948, 0.014, 24.582], [8.452, 9.028, 22.508], [6.355, 3.893, 22.835], [2.859, 8.93, 19.161], [3.274, 9.248, 22.273], [2.372, 3.806, 21.098], [10.226, 6.784, 24.463], [4.143, 8.951, 24.053], [5.836, 6.806, 18.774], [9.083, 5.139, 15.64], [4.6, 3.672, 24.898], [5.461, 0.032, 24.543], [7.988, 3.311, 23.882], [0.888, 1.887, 19.297], [9.739, 7.366, 20.68], [9.096, 5.334, 20.635], [6.071, 0.38, 20.874], [9.355, 1.816, 23.76], [3.774, 1.156, 18.052], [0.176, 0.367, 24.37], [4.542, 5.847, 19.817], [4.638, 1.206, 16.334], [6.797, 0.131, 22.917], [0.729, 8.483, 19.96], [4.915, 2.834, 20.034], [2.846, 7.365, 24.279], [1.657, 0.235, 22.85], [5.833, 8.268, 20.222], [1.263, 6.842, 23.071], [5.768, 8.786, 22.65], [0.301, 1.875, 22.231], [10.467, 5.087, 22.334], [0.805, 8.811, 23.186], [3.17, 0.802, 20.953], [2.927, 0.667, 15.241], [8.993, 1.516, 16.203], [5.202, 0.177, 12.94], [0.278, 8.422, 16.24], [3.101, 8.013, 17.859], [6.05, 6.171, 13.619], [5.697, 6.871, 12.276], [5.774, 5.417, 17.271], [6.229, 0.139, 11.771], [4.614, 8.024, 17.644], [1.474, 0.217, 15.358], [2.416, 8.435, 16.577], [6.251, 4.012, 16.928], [10.236, 6.769, 15.445], [9.436, 9.701, 19.604], [0.586, 1.394, 14.68], [0.784, 10.197, 21.036], [4.945, 5.498, 14.27], [9.576, 4.676, 17.403], [10.178, 2.26, 15.672], [5.521, 0.931, 14.157], [2.526, 6.656, 18.247], [0.351, 3.669, 18.54], [7.466, 6.284, 13.994], [9.814, 3.494, 14.788], [0.926, 10.497, 16.751], [6.848, 3.319, 18.15], [6.282, 0.301, 16.798]]}, "structure_after_r2SCAN": {"cell_angstrom": [10.5, 10.5, 30.0], "elements": "O O O Si O O Si Si O O O O O O Si O O Si Si O O O Si O O Si Si Si Si O O O Si Si O O O O O O O O O Si O Si O O O O O O Si Si Si O Si O Si O Si O O Si O Si Si O O O O O O O Hf Hf O O O Hf O O O Hf O Hf Hf O O O O Hf O Hf O O Hf O Hf O Hf O O Hf O Hf O O O O O O Hf O O O O Hf Hf Hf O O O O O Hf O Hf O O O Hf Hf Hf O O Hf O Hf O O O O O O O P Ta P P O O O O P O P O O O O O O P O O Ta O O O O O", "tags": "0101010001001100011110011111000000101000011100110011001110000000111100112121111221111222211111112111122221221222211122112221111212112112212211211111111111111111111111111111", "positions_angstrom": [[1.491, 1.993, 8.632], [2.114, 4.12, 9.999], [9.067, 2.102, 5.126], [4.605, 8.041, 11.928], [9.126, 8.83, 7.284], [2.404, 5.721, 11.927], [10.117, 4.784, 8.008], [3.852, 3.66, 6.295], [1.049, 8.034, 7.351], [4.771, 8.312, 10.319], [8.272, 7.332, 5.284], [5.706, 0.946, 7.853], [7.304, 2.12, 9.6], [0.34, 10.103, 8.914], [5.2, 6.271, 6.91], [8.322, 10.027, 5.089], [3.523, 3.583, 7.855], [0.663, 1.016, 9.604], [1.87, 4.241, 11.6], [0.298, 4.304, 11.965], [8.438, 8.765, 11.592], [2.605, 4.09, 5.383], [10.39, 8.672, 8.287], [1.543, 0.795, 10.962], [8.898, 6.208, 11.447], [8.518, 2.185, 10.682], [7.699, 10.129, 11.161], [9.511, 4.757, 11.118], [1.323, 4.971, 5.758], [8.034, 4.657, 5.48], [4.728, 7.453, 5.904], [4.507, 6.543, 8.357], [7.152, 0.854, 8.604], [3.943, 8.838, 6.2], [2.401, 7.447, 9.829], [4.949, 4.838, 6.206], [9.975, 4.789, 9.575], [9.481, 3.463, 7.304], [6.614, 1.457, 5.408], [8.233, 0.871, 7.385], [0.058, 4.29, 5.018], [7.465, 10.062, 9.544], [2.555, 2.922, 12.273], [3.788, 7.833, 9.048], [1.112, 4.947, 7.386], [1.286, 8.006, 5.738], [9.888, 1.95, 9.883], [3.667, 2.051, 10.063], [4.82, 10.1, 5.773], [6.773, 6.34, 7.171], [8.387, 3.629, 11.374], [9.828, 7.789, 9.508], [9.26, 3.594, 5.687], [5.319, 1.043, 6.263], [2.726, 2.951, 9.072], [3.055, 8.076, 12.28], [2.896, 1.573, 11.422], [9.29, 6.03, 7.369], [9.034, 8.709, 5.659], [0.013, 8.662, 5.01], [8.076, 6.075, 6.287], [2.578, 8.879, 5.35], [1.52, 6.485, 5.261], [8.101, 0.973, 5.762], [5.159, 9.072, 13.07], [2.009, 7.21, 11.425], [9.53, 7.656, 11.09], [0.511, 7.68, 11.74], [3.565, 8.89, 7.779], [4.25, 2.17, 5.867], [3.84, 0.479, 12.146], [8.527, 0.909, 11.677], [6.461, 5.007, 23.986], [6.979, 3.577, 20.861], [3.749, 5.244, 24.086], [4.061, 9.252, 20.427], [9.104, 2.937, 19.632], [7.848, 0.786, 18.717], [4.794, 2.814, 16.176], [3.866, 1.342, 24.125], [7.773, -0.107, 24.128], [8.825, 8.846, 15.817], [7.061, 3.654, 15.538], [7.658, 8.019, 19.962], [7.091, 8.243, 18.013], [6.53, 6.935, 23.299], [0.967, 3.2, 22.516], [4.827, 6.957, 24.518], [10.047, 3.125, 24.105], [0.378, 2.354, 16.496], [0.08, 4.915, 19.315], [7.75, 9.922, 17.182], [0.853, 9.055, 14.285], [9.509, 0.718, 20.081], [7.942, 0.966, 21.61], [1.972, 3.542, 18.275], [9.123, 8.715, 23.921], [1.529, 6.628, 20.827], [2.32, 5.092, 19.673], [7.356, 6.007, 19.346], [6.495, 1.946, 19.727], [7.59, 7.693, 24.692], [7.876, 5.818, 22.154], [8.739, 4.744, 23.679], [5.256, 1.591, 22.692], [2.781, 1.844, 19.365], [2.28, 1.751, 23.043], [4.459, 5.032, 22.271], [-0.089, 7.691, 17.756], [1.895, 4.657, 23.522], [2.544, -0.366, 24.285], [8.048, 8.648, 22.21], [5.951, 3.513, 22.537], [2.53, 8.523, 18.856], [2.872, 8.849, 21.979], [2.031, 3.415, 20.823], [9.822, 6.404, 24.165], [3.738, 8.571, 23.755], [5.536, 6.415, 18.466], [8.794, 4.705, 15.35], [4.196, 3.292, 24.6], [5.057, -0.348, 24.245], [7.584, 2.932, 23.584], [0.564, 1.504, 19.04], [9.405, 6.998, 20.424], [8.734, 4.946, 20.359], [5.732, -0.05, 20.579], [8.95, 1.436, 23.462], [3.467, 0.766, 17.822], [-0.229, -0.013, 24.072], [4.232, 5.395, 19.435], [4.346, 0.867, 16.142], [6.393, -0.248, 22.619], [0.392, 8.086, 19.665], [4.62, 2.407, 19.809], [2.442, 6.985, 23.981], [1.252, -0.145, 22.552], [5.496, 7.841, 19.93], [0.859, 6.462, 22.774], [5.364, 8.406, 22.352], [-0.093, 1.488, 21.928], [10.074, 4.708, 22.037], [0.401, 8.431, 22.888], [2.84, 0.387, 20.664], [2.718, 0.226, 14.96], [8.756, 1.093, 15.881], [5.187, 0.115, 12.838], [-0.031, 8.008, 15.939], [2.757, 7.582, 17.576], [5.87, 5.663, 13.386], [5.506, 6.704, 12.279], [5.652, 5.112, 16.86], [6.213, 0.114, 11.672], [4.263, 7.567, 17.337], [1.246, -0.197, 15.086], [2.085, 7.973, 16.273], [6.009, 3.638, 16.66], [9.945, 6.358, 15.136], [9.082, 9.31, 19.282], [0.399, 1.018, 14.419], [0.424, 9.803, 20.724], [4.84, 4.668, 13.675], [9.294, 4.286, 17.105], [9.945, 1.859, 15.399], [5.446, 0.924, 14.022], [2.147, 6.248, 17.988], [0.04, 3.282, 18.287], [7.25, 5.854, 13.864], [9.593, 3.091, 14.499], [0.695, 10.094, 16.474], [6.547, 3.015, 17.942], [5.975, -0.083, 16.527]]}, "run_times": ["melt and quench of 2 cells with the learned potential PET-MAD, 64 runs (172 atoms): 2,113 to 5,304 s each on 4 vCPUs (AMD EPYC, Intel Xeon).", "r²SCAN relaxation, 128 runs (172 atoms): 117 to 1,075 s each on 16 vCPUs (AMD EPYC, Intel Xeon).", "HSE06 single point, 4 runs (172 atoms): 440 to 732 s each on 16 vCPUs (AMD EPYC, Intel Xeon)."]}